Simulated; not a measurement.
{"formula": "Pt2Zn3", "space_group": "Fdd2", "property": "relaxed structure and formation energy", "method": {"name": "r²SCAN", "program": "our DFT code", "known_error": "On alloys and other crystals with few anions or none in our tests, it missed measured formation enthalpies by 0.05 eV per atom and volumes by 1.5% on average. Its competing phases and elements may have used any of our builds. Put on one zero, their energies agreed within 0.13 meV per atom in nine of ten, but about one magnetic run in fifty ended in another state."}, "notes": ["A learned potential took the relaxation's first steps, and DFT finished it. No distortion of lower symmetry was looked for, except any that an order of spins or orbitals brings, so the crystal may be unstable against one.", "The values with spin–orbit coupling rest on a further run, with no atom moved. All the others leave it out. In our tests on six compounds, our DFT code and VASP differed by 0.01 eV per atom on average in the coupling's effect on the formation energy.", "The hull is built from a list of measured and predicted phases of these elements, in the same method. Most of those were relaxed by a learned potential and then loosely by DFT, which in a few left the potential's cell as it was.", "In our tests the cohesive energies of 22 transition metals missed by 0.4 eV per atom on average, and a compound carries its elements' errors in proportion.", "The states at the Fermi level are averaged over about 0.1 eV.", "A label such as Zn1 counts that element's sites, in the structure's order.", "The formation energy is relative to fcc Pt and hcp Zn."], "values": {"formation_energy_eV_per_atom": -0.496, "energy_above_hull_meV_per_atom": 68, "cohesive_energy_eV_per_atom": 3.65, "band_gap_eV": 0.0, "states_at_fermi_level_per_eV_per_atom": 0.28, "unenhanced_sommerfeld_coefficient_mJ_per_K2_per_mol_of_atoms": 0.66, "density_g_per_cm3": 13.63, "volume_Å3_per_atom": 14.29, "magnetic_order": "none", "formation_energy_with_spin_orbit_eV_per_atom": -0.468, "band_gap_with_spin_orbit_eV": 0.0, "states_at_fermi_level_with_spin_orbit_per_eV_per_atom": 0.28, "dimensions_of_bonding": 3, "is_polar": true, "nearest_neighbours_Å": {"Zn–Zn": 2.58, "Pt–Zn": 2.6}, "neighbours": {"Pt": "9 Zn (8 at 2.60 to 2.72 and 1 at 3.09 Å) and 2 Pt at 2.90 Å", "Zn1": "6 Pt (2 at 2.60, 2 at 2.61 and 2 at 2.64 Å) and 6 Zn (2 at 2.84, 2 at 2.87 and 2 at 2.97 Å) [distorted anticuboctahedron]", "Zn2": "6 Zn at 2.58 to 2.97 Å and 6 Pt (5 at 2.60 to 2.72 and 1 at 3.09 Å)"}, "lowest_mixture_of_other_formulas": [{"formula": "Pt7Zn12", "space_group": "Pbam", "share_of_atoms": 0.76, "formation_energy_eV_per_atom": -0.542, "structure_is_from": "the Materials Project"}, {"formula": "PtZn", "space_group": "P4/mmm", "share_of_atoms": 0.24, "formation_energy_eV_per_atom": -0.632, "structure_is_from": "the Materials Project"}], "energy_above_that_mixture_meV_per_atom": 68}, "structure": {"cell": {"a": 8.663, "b": 12.888, "c": 5.118}, "sites": [["Pt", "16b", 0.0248, 0.1997, 0], ["Zn", "8a", 0, 0, 0.0651], ["Zn", "16b", 0.0445, 0.1024, 0.5498]], "relaxed_in": "r²SCAN", "before_relaxation": {"source": "a calculated one from the Alexandria database", "space_group": "Fdd2", "cell": {"a": 8.781, "b": 13.024, "c": 5.173}, "sites": [["Pt", "16b", 0.0246, 0.1991, 0], ["Zn", "8a", 0, 0, 0.0642], ["Zn", "16b", 0.0446, 0.1023, 0.55]]}}, "notes_on_the_results": {"notes": ["Another structure of this formula, one from Alexandria in space group C2/m, lies 6 meV per atom below the crystal. That structure has a formation energy of −0.502 eV per atom and 14.3 Å³ per atom, and is listed with 5 atoms in its primitive cell. On its own mesh of k-points, that structure's gap is zero in r²SCAN.", "No lower state came from starting with parallel spins.", "Its electrons could fill whole bands, but these overlap the next by at least 1.75 eV."]}, "run_times": {"relaxation_and_ground_state": ["The learned potential PET-MAD, first guess at the structure, which DFT may not use (10 atoms): 11 s on 4 vCPUs (AMD EPYC).", "Our DFT code, r²SCAN single point, 5 runs (10 atoms): from 21 s (245 k-points, light settings) to 69 s (720 k-points) on 4 vCPUs (Intel Xeon), summing to 3.1 min.", "Our DFT code, r²SCAN relaxation, 2 runs (10 atoms): 8 s (240 k-points, 5 steps) and 24 s (720 k-points, 4 steps) on 16 vCPUs (Intel Xeon).", "Our DFT code, r²SCAN single point with band energies (10 atoms, 300 k-points, bands at 254 k-points): 22 s on 16 vCPUs (Intel Xeon).", "Our DFT code, r²SCAN single point with density of states (10 atoms, 135 k-points, 1,080-point k-mesh for the density of states): 16 s on 16 vCPUs (Intel Xeon).", "Our DFT code, r²SCAN+SOC single point with density of states (10 atoms, 135 k-points, 1,080-point k-mesh for the density of states): 27 s on 16 vCPUs (AMD EPYC).", "Together these used 39 vCPU-minutes."]}}